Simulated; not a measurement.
{"formula": "Bi2MgO4", "space_group": "C2/m", "property": "Seebeck coefficient against doping and temperature", "of": {"carriers": "electrons"}, "method": {"name": "Boltzmann equation at a constant relaxation time, on HSE06's bands with spin–orbit coupling, as our own script fitted them to its levels and r²SCAN's", "program": "The DFT code and BoltzTraP2 26.3.1", "known_error": "In our only tests with gaps over 1 eV in r²SCAN, on three oxides and TiCoSb, whose gaps reach 2.2 eV, it fell short of all 14 measured coefficients, typically by a third."}, "notes": ["BoltzTraP2 interpolated the bands from 363 k-points that symmetry leaves distinct, and misses further points near the edges by about 1 meV.", "Each mass is that of one parabolic band with as many electrons and the same conductivity or Seebeck coefficient.", "The values without an axis are for grains of all orientations side by side. In so low a symmetry the axes are the conductivity's principal ones, which are found anew at each doping and temperature.", "While one sign of carrier conducts, the coefficient depends on how the relaxation time changes with energy, and not on its length. The second set of values has scattering in proportion to the density of states, which in doped crystals missed measurements by more, nearly always falling short, and sometimes had the wrong sign.", "Doping only moves the Fermi level in the static crystal's bands, which is crude at 10²¹ per cm³. Phonon drag and polarons are left out, and whether the crystal can be so doped or so heated isn't calculated."], "caution": "Some of these results are doubtful; see the notes after them.", "structure": {"cell": {"a": 10.306, "b": 3.365, "c": 6.701, "beta": 115.17}, "sites": [["Bi", "4i", 0.2051, 0, 0.2265], ["Mg", "2c", 0, 0, 0.5], ["O", "4i", 0.1679, 0, 0.8056], ["O", "4i", 0.3779, 0, 0.5502]], "relaxed_in": "r²SCAN", "starting_structure": "a calculated one from the Materials Project"}, "values": {"net_doping_per_cm3": [1e+18, 1e+19, 1e+20, 1e+21], "seebeck_coefficient_microvolt_per_K": {"300 K": [-432, -239, -83, null], "600 K": [-522, -326, -146, -55], "900 K": [-578, -381, -194, -81]}, "seebeck_coefficient_with_scattering_by_density_of_states_microvolt_per_K": {"300 K": [-383, -194, -55, null], "600 K": [-472, -277, -105, 11], "900 K": [-524, -327, -142, -2]}, "seebeck_coefficient_by_axis_microvolt_per_K": {"best conducting": {"300 K": [-431, -238, -83, null], "600 K": [-521, -325, -144, -51], "900 K": [-575, -378, -191, -75]}, "second": {"300 K": [-433, -240, -84, null], "600 K": [-524, -327, -148, -55], "900 K": [-580, -383, -196, -81]}, "third": {"300 K": [-430, -238, -84, null], "600 K": [-523, -327, -149, -70], "900 K": [-584, -388, -203, -100]}}, "conductivity_over_relaxation_time_1e18_per_ohm_m_s": {"300 K": [0.055, 0.54, 5.3, null], "600 K": [0.053, 0.53, 5.1, 42], "900 K": [0.051, 0.51, 5.0, 41]}, "conductivity_over_relaxation_time_by_axis_1e18_per_ohm_m_s": {"best conducting": {"300 K": [0.079, 0.79, 7.6, null], "600 K": [0.076, 0.76, 7.4, 56], "900 K": [0.073, 0.73, 7.0, 54]}, "second": {"300 K": [0.068, 0.68, 6.6, null], "600 K": [0.066, 0.66, 6.5, 54], "900 K": [0.064, 0.64, 6.3, 53]}, "third": {"300 K": [0.016, 0.16, 1.6, null], "600 K": [0.016, 0.16, 1.5, 15], "900 K": [0.015, 0.15, 1.5, 15]}}, "fermi_level_above_the_conduction_band_bottom_eV": {"300 K": [-0.06, 0.0, 0.12, null], "600 K": [-0.19, -0.06, 0.1, 0.49], "900 K": [-0.33, -0.15, 0.07, 0.46]}, "conductivity_mass_in_electron_masses": {"300 K": [0.52, 0.52, 0.54, null], "600 K": [0.53, 0.53, 0.55, 0.67], "900 K": [0.55, 0.55, 0.57, 0.69]}, "seebeck_mass_in_electron_masses": {"300 K": [0.62, 0.62, 0.63, null], "600 K": [0.63, 0.63, 0.63, 0.92], "900 K": [0.64, 0.64, 0.66, 0.94]}, "highest_power_factor_over_relaxation_time_1e10_W_per_m_K2_s": {"300 K": 4.0, "600 K": 13, "900 K": 27}, "doping_at_that_power_factor_per_cm3": {"300 K": 4e+19, "600 K": 1e+21, "900 K": 1e+21}, "seebeck_coefficient_at_that_power_factor_microvolt_per_K": {"300 K": -131, "600 K": -55, "900 K": -81}, "with_a_coefficient_of_at_least_100_microvolt_per_K": {"highest_power_factor_over_relaxation_time_1e10_W_per_m_K2_s": {"600 K": 11, "900 K": 22}, "doping_at_that_power_factor_per_cm3": {"600 K": 1e+20, "900 K": 5e+20}, "seebeck_coefficient_at_that_power_factor_microvolt_per_K": {"600 K": -131, "900 K": -100}}, "gap_of_these_bands_eV": 3.15}, "ground_state": {"method": "r²SCAN", "program": "dft", "energy_above_hull_meV_per_atom": 49, "magnetic_order": "none"}, "notes_on_the_results": {"notes": ["The bands are r²SCAN's, corrected by a fit to HSE06's own levels at 65 k-points. Near the edges the fit misses a point that is left out of it by about 3 meV, on average.", "The bands have a gap of 3.15 eV, against a gap of 2.50 eV in r²SCAN with spin–orbit coupling.", "Within 0.3 eV of their bottom, the conduction bands have minima at the zone-boundary point k = (1, 0, 0) (one valley). Here k is in the reciprocal axes of the conventional cell. Valleys with a barrier of under 15 meV between them count as one.", "A null Seebeck coefficient at one doping is where the Fermi level would lie over 0.5 eV beyond the gap, which wasn't calculated.", "The highest power factor is sought among the dopings of 10¹⁷ to 10²¹ per cm³ that give the coefficient the carriers' own sign, and leave the Fermi level within 0.5 eV of the gap. At 600 and 900 K it is still rising at one of those limits. At 600 and 900 K its coefficient is under 100 μV/K in size, so the carriers' own conduction of heat would leave a poor thermoelectric.", "The remaining notes are on the crystal's structure and ground state.", "The crystal's relaxation began in space group C2/m with 14 atoms in the primitive cell, and ended within 0.03 Å of a smaller cell in that group.", "Another structure of this formula, one built by analogy with a form of MgSb₂O₄, in space group P4_2/mbc, lies 39 meV per atom below the crystal.", "Without spin–orbit coupling, a wide gap in r²SCAN of an oxide of Bi is typically within about 10% of the measured edge of absorption."]}, "run_times": {"this_property": ["r²SCAN+SOC single point with band energies, 5 runs (7 atoms, 108 k-points): from 6 s (bands at 20 k-points) to 16 s (bands at 201 k-points) on 16 vCPUs (AMD EPYC), summing to 48 s.", "Gaussian-process model of a hybrid's correction to the bands, 3 runs: 1 s each on 4 vCPUs (Intel Xeon), summing to 3 s.", "HSE06+SOC single point with band energies, 2 runs (7 atoms, 60 k-points, light settings): 32 s (bands at 25 k-points) and 37 s (bands at 20 k-points) on 16 vCPUs (AMD EPYC).", "BoltzTraP2, band interpolation and Boltzmann transport (7 atoms, 4 bands, 363 irreducible k-points): 8 s on 4 vCPUs (Intel Xeon).", "BoltzTraP2, band interpolation and search for valleys (7 atoms, 4 bands, 363 irreducible k-points): 6 s on 4 vCPUs (Intel Xeon).", "Together these used 32 vCPU-minutes."]}}